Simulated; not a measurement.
{"formula": "Li2NpSn3Se6", "space_group": "C2/m", "property": "magnetic ground state among collinear orders", "method": {"name": "r²SCAN+rVV10", "program": "dft", "known_error": "On compounds of Ce, Yb and the actinides in our tests, it told rightly whether a magnet has a net moment or is an antiferromagnet in 29 of 41, and gave moments to 30 of 43 that have no magnetic order."}, "notes": ["The moments are spins alone, and a site's is that within a sphere whose radius is about 0.4 of its atom's shortest bond.", "A label such as Se2 counts that element's sites, in the structure's order.", "The values with spin–orbit coupling rest on a further run, with no atom moved and the spins started along c. All the others leave it out. A small change in an actinide's spin doesn't show that the coupling matters little.", "A partly filled 5f shell has several states in r²SCAN, and a calculation can end in one that is up to 0.1 eV per atom above the lowest, with another gap and another ranking of the magnetic orders.", "The moments on neptunium are the spins alone, without the orbital moment, which opposes the spin and is usually as large or larger. The real moments on neptunium, and their order, may be quite different, or they may vanish.", "The fillings of the 5f orbitals in these states weren't compared, so some of the difference between them may not be a coupling of the spins.", "r²SCAN puts the filled 5f levels of neptunium too high and the empty ones too low, so the real gap may be much wider than r²SCAN's."], "caution": "Some of these results are doubtful; see the notes after them.", "values": {"magnetic_order": "antiferromagnetic", "kind_of_order_is_decided_in_this_method": true, "net_moment_μB_per_formula_unit": 0.0, "site_moments_μB": {"Np": [3.15, -3.15], "Se2": [0.04, -0.04]}, "with_spin_orbit": {"sizes_of_spin_moments_μB": {"Np": 2.97}}, "without_it_on_the_same_k_points": {"sizes_of_spin_moments_μB": {"Np": 3.15}}, "list_of_orders": [{"order": "the ground state's order (spins opposed in 2/3 of the Np–Np pairs at 7.08 Å and none at 7.29 Å)", "energy_meV_per_magnetic_atom": -165}, {"order": "spins opposed in 2/3 of the Np–Np pairs at 7.08 Å and all at 7.29 Å", "energy_meV_per_magnetic_atom": -159}, {"order": "spins opposed in none of the Np–Np pairs at 7.08 Å and all at 7.29 Å", "energy_meV_per_magnetic_atom": -10.6}, {"order": "parallel spins", "energy_meV_per_magnetic_atom": 0}]}, "structure": {"cell": {"a": 7.074, "b": 12.261, "c": 7.305, "beta": 107.96}, "sites": [["Li", "4g", 0, 0.3232, 0], ["Np", "2a", 0, 0, 0], ["Sn", "2d", 0, 0.5, 0.5], ["Sn", "4h", 0, 0.1648, 0.5], ["Se", "4i", 0.2411, 0, 0.7512], ["Se", "8j", 0.2428, 0.1619, 0.2278]], "relaxed_in": "r²SCAN+rVV10", "starting_structure": "a calculated one from the Alexandria database"}, "ground_state": {"method": "r²SCAN+rVV10", "program": "dft", "energy_above_hull_meV_per_atom": 48}, "notes_on_the_results": {"notes": ["By their coarse meshes of k-points, the list's energies can be several meV off.", "Spins are opposed in 2/3 of the Np–Np pairs at 7.08 Å and in none at 7.30 Å. The spins form alternating (110) layers, 5.9 Å apart. With its spins parallel, the net moment is 3.00 μB per formula unit, which counts the spin outside the spheres too.", "This is the lowest state found from six collinear starts. The list's distances and energies, per Np, are from rougher runs with fewer k-points, on the structure relaxed from parallel spins. With the two compared states relaxed and with the full k-points, this state lies 166 meV per Np below parallel spins. The list leaves out further states, from −10.7 up.", "The ground state's band edges weren't searched for again with spin–orbit coupling, so its gap with that may be too wide."]}}